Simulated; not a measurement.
{"property": "binding energies and charge levels of a defect pair", "host": "4H-SiC", "formula": "SiC", "space_group": "P6_3mc", "defect": "Be on a site of Si next to O on a site of C", "symbol": "Be_Si–O_C", "method": "The defects' values and the gaps are calculated by DFT, and not measured. The main ones are the hybrid HSE06's, with r²SCAN's beside them where those were obtained. The program is the DFT code, a plane-wave PAW code, at 420 eV, with one mean-value k-point in each supercell. In every functional the cell is held at r²SCAN's lattice, and the host's sites and the distances between them are r²SCAN's. At each charge r²SCAN relaxed many starts in the small cell (sites, bonds made or broken, spins and random moves), and the best of those in the main cell. HSE06 then relaxed the best few at the charges that might be stable, with further starts where a carrier might settle on one atom. In the main cell the lowest states' energies add r²SCAN's change from that k-point to a 2×2×2 mesh. Charged cells have Kumagai and Oba's correction (Phys. Rev. B 89, 195205), by our own code, with the static permittivity. Band edges are the perfect crystal's in the same functional, a hybrid's from a coarse mesh plus r²SCAN's change to a fine one, and they aren't shifted to the measured gap. As a check of the size, r²SCAN's lowest structures were relaxed again in the large cell. There is no spin–orbit coupling, dispersion term or vibrational energy. Each run's spin is collinear and fixed. Open shells with no net spin were tried only on dangling bonds in a covalent crystal, or where some moments had turned over by themselves. Holes on separate anions were mostly tried only with parallel spins, so their net spin is undecided.", "known_error": "Against 60 measured levels of pairs, most of them in Si and none a deep one in an oxide, this method's HSE06 missed by 0.09 eV on average and by at most 0.42, so close levels or spins may be in the wrong order, and 14 of the 60 came out metastable or at or beyond a band's edge. Against 18 measured binding energies HSE06 missed by 0.21 eV on average and by at most 0.74, nearly always binding too strongly. Other functionals' values weren't checked against measurements. Levels in wide-gap oxides and nitrides are probably less sure, since they move with the share of exact exchange. The large cell moved about 95% of r²SCAN's levels and bindings by 0.09 eV or less, though it tends to move a layered host's further. Searching 61 defects again, with three times the random moves, found a lower state in HSE06 for 5 of them, by 0.2 to 0.5 eV, and at 7 of 183 stable charges.", "definitions": "The two parts are nearest neighbours of their kinds of site, and an interstitial lies beside its partner or on an atom beside it. A binding energy is the separate parts' energy less the pair's, so it's positive where they attract. At a fixed charge the parts share it in the cheapest way that their counted states allow, which may leave a hole (h⁺) or an electron (e⁻) to the crystal. At a given Fermi level each has its own stable charge, and electrons come and go at that level. A neutral defect is the lowest of its neutral state and its charged ones with their carriers given to the crystal, at the band's edge or self-trapped. Each charge has the lowest sites, shape and spin that were found for it, so a level may join states on unlike sites. Levels are thermodynamic. Stable charges, structures and unlabelled values are HSE06's. A level at or just beyond an edge is of a localised state, and may lie inside the real gap, above all where HSE06's is too narrow. Another functional's values are for the same charges, from its own valence band, and may lie outside its own gap. They're left out where no such state was obtained in it, or its lowest isn't counted. A state isn't counted if a carrier has over 30% of its weight spread on the far half of the atoms, so shallow, hydrogen-like levels are missing, and such a donor or acceptor shows as charged across the gap. Nor is one in which the host breaks down at an extreme charge, by joining its anions with more holes than the parts bring or by further atoms leaving their sites, though most that have a milder charge's shape do count, as do most pairs with v_O at +2. Such states weren't searched in full. A state's energy is its cell's less the perfect cell's, with its electrons exchanged at the valence band's top and no reservoir for its atoms. Its nearest atoms are in Å from its middle. An atom's moment is the spin in its share of the cell, which can be a neighbour's dangling bond's. A small v is a vacancy.", "notes_with_values_in_HSE06_unless_they_name_another_method": ["Some of these results are doubtful; see the notes after them."], "band_gap_eV": {"HSE06": 3.14, "r2SCAN": 2.6}, "binding_energies": {"at_fixed_charge": [{"reaction": "Be_Si(-2) + O_C(+2) → Be_Si–O_C(0)", "binding_eV": {"HSE06": 3.51, "r2SCAN": 3.46, "r2SCAN_in_the_large_cell": 3.43}}], "by_fermi_level_in_HSE06": [{"fermi_level": "the valence band's top", "reaction": "Be_Si(0) + O_C(+2) + 2 e⁻ → Be_Si–O_C(0)", "binding_eV": {"HSE06": 2.03}}, {"fermi_level": "mid-gap", "reaction": "Be_Si(-2) + O_C(+2) → Be_Si–O_C(0)", "binding_eV": {"HSE06": 3.51}}, {"fermi_level": "the conduction band's bottom", "reaction": "Be_Si(-2) + O_C(0) → Be_Si–O_C(0) + 2 e⁻", "binding_eV": {"HSE06": 1.68}}], "between_neutral_defects_in_HSE06": {"binding_eV": {"HSE06": 6.48}, "with_their_carriers_in_the_crystal": []}, "further_apart_in_r2SCAN": {"charge": 0, "about": "Some pairings beyond nearest neighbours, on the nearest pair's kinds of site, each relaxed once at its spin, with no search. A negative energy means that it's bound more strongly.", "pairings": [{"sites_apart_Å": 3.61, "energy_above_the_nearest_pair_eV": {"r2SCAN": 1.92}}]}}, "stable_charges_in_HSE06": [0], "charge_transition_levels": [], "parts_alone": {"Be_Si": {"stable_charges_in_HSE06": [0, -1, -2], "charge_transition_levels": [{"transition": "(0/-1)", "above_valence_band_eV": {"HSE06": 0.35, "r2SCAN": 0.15, "r2SCAN_in_the_large_cell": 0.17}, "below_conduction_band_in_HSE06_eV": 2.79}, {"transition": "(-1/-2)", "above_valence_band_eV": {"HSE06": 1.13, "r2SCAN": 0.82, "r2SCAN_in_the_large_cell": 0.81}, "below_conduction_band_in_HSE06_eV": 2.01}]}, "O_C": {"stable_charges_in_HSE06": [2, 1, 0], "charge_transition_levels": [{"transition": "(+2/+1)", "above_valence_band_eV": {"HSE06": 2.12, "r2SCAN": 1.69, "r2SCAN_in_the_large_cell": 1.68}, "below_conduction_band_in_HSE06_eV": 1.02}, {"transition": "(+1/0)", "above_valence_band_eV": {"HSE06": 2.33, "r2SCAN": 1.97, "r2SCAN_in_the_large_cell": 1.96}, "below_conduction_band_in_HSE06_eV": 0.81}]}}, "states": [{"method": "HSE06, with r²SCAN's change to the finer mesh in its energy", "charge": 2, "stable_for_fermi_levels_eV": null, "net_spin_μB": 0, "structure": "One Be lies 0.42 Å from a 4-fold site of Si, with 3 C at 1.74 to 1.92 Å. One O lies on a 4-fold site of C, with 3 Si at 1.86 Å. Those two atoms are 2.55 Å apart.", "energy_eV": {"HSE06": 228.625}, "of_which_Kumagai_Oba_correction_eV": 0.383}, {"method": "HSE06, with r²SCAN's change to the finer mesh in its energy", "charge": 1, "stable_for_fermi_levels_eV": null, "net_spin_μB": 1, "structure": "One Be lies 0.43 Å from a 4-fold site of Si, with 3 C at 1.75 to 1.94 Å. One O lies on a 4-fold site of C, with 3 Si at 1.86 Å. Those two atoms are 2.56 Å apart. Its largest moments, in μB, are 0.31 on C.", "energy_eV": {"HSE06": 228.158}, "of_which_Kumagai_Oba_correction_eV": 0.085}, {"method": "HSE06, with r²SCAN's change to the finer mesh in its energy", "charge": 0, "stable_for_fermi_levels_eV": [0.0, 3.14], "net_spin_μB": 0, "structure": "One O lies on a 4-fold site of C, with 3 Si at 1.85 to 1.86 Å. One Be lies 0.38 Å from a 4-fold site of Si, with 3 C at 1.79 Å. Those two atoms are 2.56 Å apart.", "energy_eV": {"HSE06": 227.933}, "of_which_Kumagai_Oba_correction_eV": 0, "nearest_atoms": ["O 0.00 -1.20 -0.43", "Be 0.00 1.20 0.43", "C -1.54 1.75 -0.32", "C 1.54 1.75 -0.32", "C 0.00 0.86 2.19", "Si -1.57 -1.87 0.30", "Si 1.57 -1.87 0.30", "Si 0.00 -0.96 -2.27"], "next_state_found": {"method": "HSE06, with r²SCAN's change to the finer mesh in its energy", "higher_by_eV": {"HSE06": 0.05}, "net_spin_μB": 0, "structure": "One Be lies 0.37 Å from a 4-fold site of Si, with 3 C at 1.79 to 1.80 Å. One O lies on a 4-fold site of C, with 3 Si at 1.85 to 1.87 Å. Those two atoms are 2.52 Å apart."}}, {"method": "HSE06, with r²SCAN's change to the finer mesh in its energy", "charge": -1, "stable_for_fermi_levels_eV": null, "net_spin_μB": 1, "structure": "One O lies on a 4-fold site of C, with 3 Si at 1.86 to 1.88 Å. One Be lies 0.34 Å from a 4-fold site of Si, with 3 C at 1.80 Å. Those two atoms are 2.48 Å apart. No atom near it has a moment of 0.1 μB.", "energy_eV": {"HSE06": 231.232}, "of_which_Kumagai_Oba_correction_eV": 0.205}, {"method": "HSE06, with r²SCAN's change to the finer mesh in its energy", "charge": -2, "stable_for_fermi_levels_eV": null, "net_spin_μB": 0, "structure": "One Be lies on a 4-fold site of Si, with 3 C at 1.81 to 1.82 Å and 1 O at 2.28 Å. One O lies 0.33 Å from a 4-fold site of C, with 2 Si at 1.71 Å. Those two atoms are 2.28 Å apart. Of the host's other atoms, these have drawn together: Si–Si from 3.08 to 2.52 Å, Si–Si from 3.08 to 2.50 Å and Si–Si from 3.08 to 2.53 Å.", "energy_eV": {"HSE06": 234.616}, "of_which_Kumagai_Oba_correction_eV": 0.722}], "search": {"charges_tried": [-2, -1, 0, 1, 2, 3, 4], "r2SCAN_relaxations_in_the_small_cell": 314, "r2SCAN_relaxations_in_the_main_cell": 26, "HSE06_relaxations": 13}, "host_crystal": {"lattice": "relaxed in r²SCAN", "primitive_cell_Å": ["3.0775 0.0000 0.0000", "-1.5388 2.6652 0.0000", "0.0000 0.0000 10.0765"], "atoms_Å": ["Si 0.0000 0.0000 10.0762", "Si 0.0000 0.0000 5.0380", "Si 0.0000 1.7768 2.5194", "Si 1.5388 0.8884 7.5577", "C 0.0000 0.0000 1.8885", "C 0.0000 0.0000 6.9268", "C 0.0000 1.7768 4.4143", "C 1.5388 0.8884 9.4526"], "static_permittivity_in_r2SCAN_xx_yy_zz": [9.7, 9.7, 10.4], "supercells": {"small": {"atoms": 96, "nearest_image_Å": 10.7}, "main": {"atoms": 160, "nearest_image_Å": 12.3, "matrix": [[0, 4, 0], [2, -1, -1], [-5, -2, 0]], "k_point": [0.188, 0.145, 0.25]}, "large": {"atoms": 320, "nearest_image_Å": 15.9}}}, "notes_on_the_results": {"notes_with_values_in_HSE06_unless_they_name_another_method": ["Be_Si(0) has another spin within 0.1 eV, so its spin is undecided."]}, "run_times": ["search of many r²SCAN relaxations, four at a time, in the small cell, 11 runs (96 atoms): 294 to 1,208 s each on 16 vCPUs (AMD EPYC).", "r²SCAN relaxation, in the main cell, 28 runs: 23 to 96 s each on 8 vCPUs (AMD EPYC, Intel Xeon).", "HSE06 band edges, in the primitive cell (8 atoms): 8 s on 32 vCPUs (AMD EPYC).", "r²SCAN band edges, in the primitive cell, 2 runs (8 atoms): 6 to 10 s each on 32 vCPUs (AMD EPYC).", "HSE06 relaxation, in the main cell, 14 runs: 5 to 10 s each on one H100.", "r²SCAN single point, in the main cell on 2×2×2 k-points, 24 runs: 25 to 118 s each on 16 vCPUs (AMD EPYC, Intel Xeon).", "r²SCAN single point, in the main cell, 11 runs: 22 to 49 s each on 8 vCPUs (AMD EPYC).", "r²SCAN relaxation, in the large cell: 31 s on 32 vCPUs (AMD EPYC).", "r²SCAN relaxation, in the large cell, 3 runs: 4 to 7 s each on one H100."]}